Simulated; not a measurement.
{"formula": "PbCl2", "space_group": "Pnma", "property": "the gap and the moments in HISS, a hybrid with two range separations", "method": {"name": "a middle-range hybrid, starting from the crystal as relaxed in r²SCAN+rVV10", "program": "dft", "run_in": "HISS", "in_general": "HISS has exact exchange only at middle range (Lucero et al., 2012). Spin–orbit coupling and zero-point motion are left out. Allowing for those, in our tests it usually beat HSE06 in main-group semiconductors above 1.5 eV (tetrahedral ones mostly within 0.3), copper and silver halides, and wide-gap ionic crystals, though there it stays too narrow. Narrower gaps were too wide, and transition-metal oxides' by up to 3 eV. The DFT code gives the levels and the moments, and our own scripts find the band edges among them.", "caveats": ["Spin–orbit coupling, which is left out, may narrow this gap. In our tests on 186 insulators with lead, pooled over methods from PBE and r²SCAN to hybrids and G₀W₀, it took 0.3 eV off the gap in the median, and up to 1.4.", "The authors of HISS fitted its three parameters partly to the band gaps of a small set of solids, and this crystal may have been among them."]}, "notes": ["The DFT code calculated the crystal as relaxed in r²SCAN+rVV10, with no atom moved, in HISS, which has exact exchange only at middle range, on PBE: at most 36%, where two electrons are 0.8 Å apart, and none where they meet or are far apart."], "structure": {"cell": {"a": 7.565, "b": 4.52, "c": 9.05}, "sites": [["Pb", "4c", 0.2382, 0.25, 0.0966], ["Cl", "4c", 0.0208, 0.25, 0.8382], ["Cl", "4c", 0.1422, 0.25, 0.4247]], "relaxed_in": "r²SCAN+rVV10", "starting_structure": "a measured one from the Crystallography Open Database"}, "values": {"band_gap_by_HISS_in_eV": 5.22, "excess_of_the_least_direct_gap_over_the_band_gap_by_HISS_in_eV": 0.18}, "notes_on_the_results": {"notes": ["Band gap (HISS): 5.22 eV, indirect, from the zone-boundary point k = (0, 0.5, 0) to a point near k = (0.36, 0.26, 0.02). The least direct gap is 5.40 eV, at a point near k = (0.33, 0.31, 0). Spin–orbit coupling, which is left out, may narrow this gap. In our tests on 186 insulators with lead, pooled over methods from PBE and r²SCAN to hybrids and G₀W₀, it took 0.3 eV off the gap in the median, and up to 1.4. r²SCAN+rVV10's own gap is 4.25 eV, and its least direct gap is 4.38 eV. Here k is in the reciprocal axes of the conventional cell."]}, "run_times": {"this_calculation": ["HISS single point with band energies (12 atoms, 16 k-points, bands at 9 k-points): 2.2 min on 16 vCPUs (AMD EPYC)."]}}